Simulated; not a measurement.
{"formula": "Ag2MgSnS4", "space_group": "I-4", "property": "point defect", "of": {"defect": "Ag vacancy", "site": ["Ag", "2c", 0, 0.5, 0.25]}, "method": {"name": "HSE06 supercell at one k-point, with the atoms held where r²SCAN left them after a search in PBEsol, and corrected for its size", "program": "VASP 6.6.1, with our DFT code for the band gap and the permittivities, and pydefect 0.10.1 for the correction", "known_error": "This sort of defect wasn't checked systematically, but donors' levels deeper than 0.1 eV were 0.3 eV from measured ones on average, and anion vacancies' 0.5 eV; it binds localised holes less deeply than our study in r²SCAN, by up to 2 eV in the widest gaps."}, "notes": ["VASP then ran HSE06 on three of the defect's structures and on the perfect cell, with the atoms held. Those are the states that were stable in r²SCAN or might become so, and the hybrid hasn't tested any other charge. The valence-band top is the perfect cell's highest level, moved by r²SCAN's step from its k-point to the true top, and the gap of 1.9 eV is HSE06's by our DFT code. These values leave out spin–orbit coupling, which hardly changes the ground state's gap.", "Only the nearest neighbours are listed, so longer bonds may be left out.", "The remaining notes are on the crystal's structure and ground state.", "r²SCAN puts Cu's and Ag's filled d levels too high, so such a compound's gap is typically 0.6 to 1.1 eV too narrow, and can close."], "caution": "Some of these results are doubtful; see the notes after them.", "structure": {"cell": {"a": 5.84, "c": 11.214}, "sites": [["Ag", "2a", 0, 0, 0], ["Ag", "2c", 0, 0.5, 0.25], ["Mg", "2b", 0, 0, 0.5], ["Sn", "2d", 0, 0.5, 0.75], ["S", "8g", 0.2306, 0.254, 0.6254]], "relaxed_in": "r²SCAN", "starting_structure": "a calculated one from the Alexandria database"}, "values": {"host_band_gap_eV": 1.93, "stable_charges": [1, 0, -1], "further_charges_may_be_stable": true, "transition_levels": [{"charges": "+1/0", "above_valence_band_eV": 0.11, "below_conduction_band_eV": 1.82}, {"charges": "0/-1", "above_valence_band_eV": 0.14, "below_conduction_band_eV": 1.79, "kind": "shallow acceptor"}]}, "ground_state": {"method": "r²SCAN", "program": "our DFT code", "energy_above_hull_meV_per_atom": 5, "magnetic_order": "none"}, "notes_on_the_results": {"notes": ["Charges from +1 to −1 were calculated, in a supercell of 48 atoms whose images lie 10.8 Å apart. There, at one mean-value k-point, away from Γ, VASP relaxed nine defect structures with PBEsol, and then, with r²SCAN, the best at each charge that the defect held. A relaxation stops, often at its first step in the second functional, once it is predicted to gain under 4 meV more in the first or 8 meV in the second, and that gain is counted. One that runs out of steps may have up to 50 meV left. The size correction (after Kumagai and Oba) uses a static permittivity of 8.4. Of two sites it is on the one that is lowest at a charge of −1, by 0.05 eV in PBEsol. Its other charges were started only there, and on another site its levels may differ.", "As the Fermi level rises through the gap, the defect's charge goes from +1 to 0, then −1. (+1/0) lies 0.11 eV above the valence-band top and 1.82 eV below the conduction-band bottom. (0/−1) is shallow: no deeper state of its hole was found, and a hydrogen-like model with a calculated band mass of 0.74 free-electron masses binds it by roughly 0.14 eV.", "Counting from the valence-band top, the study from r²SCAN's energies, in the same gap, has (0/−1) at 0.20 eV. That study's energy at a charge of 0 isn't plain r²SCAN's, whose self-interaction tends to spread a carrier. The trapped hole's energy is taken from its orbital, as calculated in the same structure without that carrier.", "At a charge of −1, its 4 nearest S (at first 2.57 Å away) move about 0.1 Å inwards. At a charge of +1, one S atom nearby moves 1.2 Å, and then has 1 S at 2.09 Å, while one other S atom moves 0.9 Å.", "No starting structure put a second hole into the first one's distortion, so a state with two may lie lower than any here, which would deepen its level or add one.", "A shallow level's depth isn't the hybrid's own, since the model takes its mass and permittivity from the study in r²SCAN. The level (+1/0) lies so near the valence-band top that the charge +1 may not be stable."]}, "run_times": {"this_property": ["Our DFT code, r²SCAN single point (8 atoms, 4×4×4 k-mesh): 9 s on 4 vCPUs (Intel Xeon).", "Our DFT code, HSE06 single point (8 atoms, 75 k-points): 37 s on 16 vCPUs (AMD EPYC).", "Our DFT code, r²SCAN single point with band energies (8 atoms, 5×5×5 k-mesh, bands at 4 k-points): 8 s on 4 vCPUs (AMD EPYC).", "Our DFT code, r²SCAN DFPT Γ-point phonons, permittivity and Born charges with their ground state (8 atoms, 128 k-points, further k-points of its own for the field's response): 54 s on 16 vCPUs (AMD EPYC).", "pydefect, finite-size charge corrections, 16 runs: 2 to 4 s each on 4 vCPUs, summing to 44 s.", "Its runs, timed or not, include those on the perfect crystal, and the semilocal search for the defect's structures."]}}